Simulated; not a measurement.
{"step": "cyclo[CH(O)CH2CH2CHCHCH]* → cyclo[CH(O)CH2CHCHCHCH]* + H*", "face": "Ru(10-15)", "about": "Part of a network of reactions for the thermal atomic layer deposition of Ru on itself. The slab was cut from the crystal at rev-vdW-DF2's lattice (a = 2.711, c = 4.276 Å), and is 7.2 Å thick, with its lowest 50% of atoms held. It has narrow (0001) terraces, between steps of both close-packed sorts. In rev-vdW-DF2's tests of this slab with Cl, CO and an adatom, a finer k-mesh than the energies' moved an energy of adsorption by up to 0.01 eV (0.6%), a wider cell (where the site was the same) by 0.01 eV (0.6%), and more held layers by 0.13 eV (7.0%), where the percentages are of those energies' mean size.", "method": "Plane-wave PAW DFT in our DFT code. rev-vdW-DF2 made the structures and vibrations, from starts that learned potentials proposed, and r²SCAN+rVV10, optB88-vdW and RPBE are single points on those structures. optB88-vdW is close kin to rev-vdW-DF2, so their agreement shows little, and RPBE has no dispersion, so it binds large fragments too weakly. A star marks what is adsorbed. Each fragment is alone in its cell on a clean face, where a film that grows is crowded and rough. Energies are electronic, with no zero-point energy unless they say so. The slab is Ru80, with its lowest 40 atoms held, in a cell of 1.35 nm² by 25 Å, with a dipole correction. Its k-mesh is 2×2 shifted for structures and 3×3 for energies, which are extrapolated from a Gaussian smearing of 0.2 eV. Each energy had a search for lower electronic states. rev-vdW-DF2's also tested for a magnet, and the other methods have spin only where it found one. Wavenumbers are with the slab held still, so by the reduced mass the stretch of a bond to one of its atoms is too low, by up to about half where that atom is much the lighter. Reactants and products are each at their lowest found, and apart, from runs that aren't among those timed here. Atoms count as bonded within 1.22 times the sum of their covalent radii plus 0.1 Å, and hollows of different stacking aren't told apart.", "search": "The learned potential PET-MAD began 18 scans and 40 guesses with the bonds half made, and refined the lowest, which it also tried at 24 other places. Another learned potential climbed from 32 copies of the lowest tops. DFT tried 2 of the lowest paths, and a lower one may exist. Moves between sites and conformers are taken to be faster than the step. One calculator jumped between all these structures, which is the likely cause of any warning on its trajectory's energy.", "known_errors": ["Against 15 barriers of small molecules on Ru, Rh, Ir and NiAl, derived from measurements (three are those of functionals that match molecular beams, one of them RPBE), the mean absolute error was 0.41 eV (46% of the mean size) in rev-vdW-DF2, 0.50 (55%) in r²SCAN+rVV10, 0.35 (39%) in optB88-vdW and 0.16 (18%) in RPBE. On average rev-vdW-DF2 put the 7 from the gas 0.56 eV (77%) too low, the 5 splittings on the surface 0.29 eV (31%) too low and the 3 recombinations 0.28 eV (22%) too high. In rev-vdW-DF2, 29 differences between them of over 0.2 eV (0.87 on average) were 58% off, and 86% had the right sign. So rev-vdW-DF2 missed our pass mark (0.2 eV and 25%, with differences under 50% off and 85% right in sign). RPBE met it. Trends between faces are barely tested. No measured case had a halogen, a precursor or a large ligand, or was on Mo or a silicide.", "A random 162 steps were searched again on PET-MAD alone, about three times as hard and from another seed. In rev-vdW-DF2 its top was over 0.1 eV lower (about 14% of a typical barrier) in 24, and that much higher in 11. Only 10 of the lower ones were converged saddles that lead to the products, and those were at most 0.5 eV lower.", "As a test of the program alone, VASP made r²SCAN+rVV10 single points on the same structures for 1099 steps of smaller fragments without spin. Its barriers differed from our DFT code's by a mean 0.004 eV (0.6% of their mean size), and by at most 0.03."], "outcome": "The top is a saddle that was converged on DFT's forces, with a negative curvature along its mode. DFT relaxations from its two sides gave the structures before and after it. Those could stop at 0.05 eV/Å, so either may be a shelf and no true minimum.", "top_above_the_reactants_eV": {"rev-vdW-DF2": 0.21, "r²SCAN+rVV10": 0.22, "optB88-vdW": 0.3, "RPBE": 0.31, "range": "0.10 eV, 38% of their mean size (0.09 eV without RPBE)"}, "reaction_energy_eV": {"rev-vdW-DF2": -0.49, "r²SCAN+rVV10": -0.59, "optB88-vdW": -0.41, "RPBE": -0.32, "range": "0.27 eV, 60% of their mean size (0.18 eV without RPBE)", "signs": "agree"}, "rates": {"about": "By transition-state theory, at kT/h over the highest in free energy of the top and the two sides, with no tunnelling, diffusion or count of equivalent paths. Where two fragments meet, a constant is per site, and is to be multiplied by both coverages. The adsorbate's atoms vibrate harmonically on a rigid slab, with imaginary modes and those under 50 cm⁻¹ raised to that, which understates the entropy of what is loosely bound.", "°C": [200, 300, 400], "forward": {"rev-vdW-DF2_zero_point_change_to_the_top_eV": -0.14, "rev-vdW-DF2_prefactor_over_the_top_at_300_°C_per_s": "6.7e+12", "log10_rate_constant_per_s": {"rev-vdW-DF2": [12.0, 12.2, 12.3], "r²SCAN+rVV10": [11.8, 12.1, 12.2], "optB88-vdW": [11.0, 11.4, 11.7], "RPBE": [10.9, 11.3, 11.6], "range": [1.1, 0.9, 0.7], "range_without_RPBE": [1.0, 0.8, 0.6]}}, "backward": {"rev-vdW-DF2_zero_point_change_to_the_top_eV": -0.01, "rev-vdW-DF2_prefactor_over_the_top_at_300_°C_per_s": "6.3e+12", "log10_rate_constant_per_s": {"rev-vdW-DF2": [5.4, 6.7, 7.7], "r²SCAN+rVV10": [4.2, 5.7, 6.8], "optB88-vdW": [5.3, 6.7, 7.6], "RPBE": [6.2, 7.4, 8.2], "range": [2.0, 1.7, 1.4], "range_without_RPBE": [1.2, 1.0, 0.9]}}}, "in_rev-vdW-DF2": {"apart": {"cyclo[CH(O)CH2CH2CHCHCH]*": "O to 3 Ru; C to 1 Ru (×2); C to 2 Ru", "H*": "H to 2 Ru", "cyclo[CH(O)CH2CHCHCHCH]*": "O to 3 Ru; C to 1 Ru (×4)"}, "along_the_path": {"before": {"eV_against_the_top_on_the_structures_mesh": -0.05, "parting_C10–H11_Å": 1.23, "bonded": "O to 3 Ru; C to 1 Ru (×4); H to 1 Ru"}, "top": {"eV_against_the_top_on_the_structures_mesh": 0.0, "parting_C10–H11_Å": 1.46, "bonded": "O to 3 Ru; C to 1 Ru (×4); H to 1 Ru"}, "after": {"eV_against_the_top_on_the_structures_mesh": -0.44, "parting_C10–H11_Å": 2.62, "bonded": "O to 3 Ru; C to 1 Ru (×4); H to 2 Ru"}}, "at_the_top": {"bonds_to_the_slab_Å": {"O1–Ru(s)": [2.13, 2.19, 2.3], "C4–Ru(s)": [2.18], "C6–Ru(s)": [2.23], "C8–Ru(s)": [2.21], "C10–Ru(s)": [2.28], "H11–Ru(s)": [1.74]}, "own_bonds_Å": {"O1–C2": 1.47, "C2–C4": 1.52, "C4–C6": 1.43, "C6–C8": 1.45, "C8–C10": 1.46, "C2–C13": 1.53, "C10–C13": 1.53}, "bader_charge_e": -0.8, "bader_charges_e": {"O1": -0.99, "C2": 0.44, "C4": -0.14, "C6": -0.11, "C8": -0.11, "C10": -0.09, "C13": 0.04}, "work_function_eV": {"clean": 4.87, "with_it": 4.2}, "d_band_centre_of_the_bonded_atoms_when_clean_eV": -1.45, "largest_move_of_a_slab_atom_Å": 0.12, "wavenumbers_cm-1": "696i 76 126 163 235 306 318 332 398 432 480 485 555 609 626 741 754 797 814 841 885 911 929 964 1056 1078 1099 1134 1193 1233 1274 1299 1312 1346 1370 1400 1409 1634 2897 2913 2942 2976 3004 3060 3073", "structure_Å": "O1 0.00 0.00 0.48; C2 0.68 0.26 1.75; H3 0.13 -0.39 2.46; C4 2.13 -0.18 1.74; H5 2.29 -1.23 2.05; C6 3.19 0.74 2.05; H7 4.12 0.36 2.48; C8 2.98 2.17 2.03; H9 3.74 2.80 2.51; C10 1.63 2.68 1.87; H11 1.19 2.97 0.51; H12 1.45 3.68 2.28; C13 0.49 1.71 2.19; H14 -0.47 2.08 1.80; H15 0.41 1.71 3.30; Ru(s) 0.89 0.00 -1.45; Ru(s) -1.45 1.10 -0.74; Ru(s) -1.15 -1.58 -0.74; Ru(s) 3.18 0.22 -0.12; Ru(s) 2.84 2.90 -0.05"}}, "run_times": ["a search for a fragment's poses with the learned potential PET-MAD (95 atoms): 607 s on 16 vCPUs (AMD EPYC).", "a search for a step's saddles with the learned potential PET-MAD (95 atoms): 504 s on 16 vCPUs (Intel Xeon).", "rev-vdW-DF2 search for a saddle and its ends in our DFT code, with the learned potential PET-MAD choosing the steps (95 atoms): 638 s on 16 vCPUs (AMD EPYC).", "rev-vdW-DF2 relaxation of a slab in our DFT code (80 atoms): 45 s on 16 vCPUs (AMD EPYC).", "rev-vdW-DF2 single point on a slab in our DFT code, with a search for lower electronic states, 3 runs (80 to 95 atoms): 31 to 436 s each on 16 vCPUs (AMD EPYC).", "r²SCAN+rVV10 single point on a slab in our DFT code, with a search for lower electronic states, 2 runs (80 to 95 atoms): 170 to 817 s each on 16 vCPUs (AMD EPYC, Intel Xeon).", "optB88-vdW single point on a slab in our DFT code, with a search for lower electronic states, 2 runs (80 to 95 atoms): 45 to 95 s each on 16 vCPUs (AMD EPYC).", "RPBE single point on a slab in our DFT code, with a search for lower electronic states, 2 runs (80 to 95 atoms): 39 to 48 s each on 16 vCPUs (AMD EPYC).", "searches for saddles and their ends with a learned potential, and not DFT (95 atoms): 27 s on one shared H100.", "rev-vdW-DF2 force constants of an adsorbate by finite differences in our DFT code, 3 runs (95 atoms): 647 to 1,771 s each on 16 vCPUs (AMD EPYC, Intel Xeon)."]}